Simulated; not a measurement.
{"formula": "KTaO3", "space_group": "Pm-3m", "property": "relaxed structure and ground state", "method": {"name": "optB86b-vdW", "program": "VASP 6.6.1", "in_general": "The crystal is relaxed with density functional theory in VASP, a plane-wave PAW code, using optB86b-vdW, a nonlocal van der Waals functional, with spin. DFT starts from a learned potential's guess (PET-MAD or PET-OMat) where that lies near the starting structure, and from the starting structure too where the guess goes far. A few collinear magnetic orders are tried wherever a moment survives, and the relaxation keeps the starting symmetry unless such an order lowers it. All this is at 0 K, for perfectly ordered crystals, without zero-point energy, spin–orbit coupling or a Hubbard U. VASP gives the energies, forces and stresses, and our own optimiser moves the atoms and the cell, with the stress corrected for the finite cutoff."}, "structure": {"cell": {"a": 4.002}, "sites": [["K", "1a", 0, 0, 0], ["Ta", "1b", 0.5, 0.5, 0.5], ["O", "3c", 0, 0.5, 0.5]], "relaxed_in": "optB86b-vdW", "starting_structure": "a measured one from the Crystallography Open Database", "before_relaxation": {"space_group": "Pm-3m", "cell": {"a": 3.988}, "sites": [["K", "1a", 0, 0, 0], ["Ta", "1b", 0.5, 0.5, 0.5], ["O", "3c", 0, 0.5, 0.5]]}}, "values": {"volume_Å3_per_atom": 12.82, "density_g_per_cm3": 6.94, "formation_energy_eV_per_atom": -2.87, "band_gap_eV": 2.17, "least_direct_gap_eV": 2.78, "magnetic_order": "none"}, "measured": ["Measured at 298 K: a = 3.988 Å (Zhurova et al., Acta Crystallographica B, 2000; COD 2102087). The relaxed volume is 1.1% larger."], "notes_on_the_results": {"notes": ["Relaxed KTaO₃: space group Pm-3m, 5 atoms in the primitive cell, 12.82 Å³ per atom, 6.94 g/cm³", "Neighbours: K has 12 O at 2.83 Å [KO₁₂ cuboctahedron]. Ta has 6 O at 2.00 Å [TaO₆ octahedron]. O has 2 Ta at 2.00 Å (180° apart) and 4 K at 2.83 Å. The shortest K–Ta distance is 3.47 Å.", "Formation energy: −2.870 eV per atom, from bcc K (space group Im-3m), bcc Ta (space group Im-3m) and O₂ molecules.", "Magnetism: no moments survive from a start with parallel spins.", "Band gap (optB86b-vdW): 2.17 eV, indirect, from R to Γ. The least direct gap is 2.78 eV, at Γ."]}, "run_times": {"this_calculation": ["VASP, optB86b-vdW single point, 2 runs (5 atoms): 19 s (5×5×5 k-mesh, spin-polarised, light settings) and 22 s (500 k-points) on 16 vCPUs.", "The learned potential PET-OMat, finite-difference Hessian to precondition DFT's relaxation (5 atoms): 9 s on 4 vCPUs (AMD EPYC).", "VASP, optB86b-vdW relaxation (5 atoms, 5×5×5 k-mesh, 3 steps): 29 s on 16 vCPUs (Intel Xeon).", "VASP, optB86b-vdW single point with band energies (5 atoms, 128 k-points, bands at 49 k-points): 26 s on 16 vCPUs (AMD EPYC).", "Together these used 26 vCPU-minutes."]}}